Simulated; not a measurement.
{"formula": "Y3Mg3Pd2Ag", "space_group": "P-62m", "property": "relaxed structure and formation energy", "method": {"name": "r²SCAN", "program": "dft", "known_error": "On alloys and other crystals with few anions or none in our tests, it missed measured formation enthalpies by 0.05 eV per atom and volumes by 1.5% on average. Its competing phases and elements may have used one too. Put on one zero, their energies agreed within 0.13 meV per atom in nine of ten, but about one magnetic run in fifty ended in another state."}, "notes": ["A learned potential took the relaxation's first steps, and DFT finished it. No distortion of lower symmetry was looked for, except any that an order of spins or orbitals brings, so the crystal may be unstable against one.", "The hull is built from a list of measured and predicted phases of these elements, in the same method. Most of those were relaxed by a learned potential and then loosely by DFT, which in a few left the potential's cell as it was.", "In our tests the cohesive energies of 22 transition metals missed by 0.4 eV per atom on average, and a compound carries its elements' errors in proportion.", "The states at the Fermi level are averaged over about 0.1 eV.", "The formation energy is relative to hcp Y (ferromagnetic in r²SCAN, unlike the real metal; the moments lower that metal by about 40 meV per Y atom), hcp Mg, fcc Pd (ferromagnetic in r²SCAN, unlike the real metal; the moments lower that metal by about 10 meV per Pd atom) and fcc Ag.", "Our list of phases has no other structure of this formula, so none was compared."], "values": {"formation_energy_eV_per_atom": -0.549, "energy_above_hull_meV_per_atom": 4, "cohesive_energy_eV_per_atom": 3.72, "band_gap_eV": 0.0, "states_at_fermi_level_per_eV_per_atom": 0.8, "unenhanced_sommerfeld_coefficient_mJ_per_K2_per_mol_of_atoms": 1.88, "density_g_per_cm3": 5.49, "volume_Å3_per_atom": 22.17, "magnetic_order": "none", "dimensions_of_bonding": 3, "is_polar": false, "nearest_neighbours_Å": {"Mg–Ag": 2.76, "Mg–Pd": 2.89, "Y–Pd": 3.03}, "neighbours": {"Y": "4 Pd at 3.03 Å, 1 Ag at 3.16 Å and 6 Mg (2 at 3.22 and 4 at 3.41 Å)", "Mg": "2 Ag at 2.76 Å, 2 Pd at 2.89 Å, 6 Y (2 at 3.22 and 4 at 3.41 Å) and 2 Mg at 3.27 Å", "Pd": "3 Mg at 2.89 Å and 6 Y at 3.03 Å", "Ag": "6 Mg at 2.76 Å and 3 Y at 3.16 Å"}, "shortest_distances_of_other_pairs_Å": {"Y–Y": 3.93}, "lowest_mixture_of_other_formulas": [{"formula": "YMgPd", "space_group": "P-62m", "share_of_atoms": 0.667, "formation_energy_eV_per_atom": -0.688, "structure_is_from": "the Materials Project"}, {"formula": "YMgAg", "space_group": "P-62m", "share_of_atoms": 0.333, "formation_energy_eV_per_atom": -0.284, "structure_is_from": "the Materials Project"}], "energy_above_that_mixture_meV_per_atom": 4}, "structure": {"cell": {"a": 7.564, "c": 4.027}, "sites": [["Y", "3f", 0.4182, 0, 0], ["Mg", "3g", 0.7503, 0, 0.5], ["Pd", "2d", "1/3", "2/3", 0.5], ["Ag", "1a", 0, 0, 0]], "relaxed_in": "r²SCAN", "before_relaxation": {"source": "a calculated one from the Open Quantum Materials Database", "space_group": "P-62m", "cell": {"a": 7.533, "c": 4.061}, "sites": [["Y", "3f", 0.4182, 0, 0], ["Mg", "3g", 0.7483, 0, 0.5], ["Pd", "2d", "1/3", "2/3", 0.5], ["Ag", "1a", 0, 0, 0]]}}, "notes_on_the_results": {"notes": ["No lower state came from starting with parallel or opposed spins."]}, "run_times": {"relaxation_and_ground_state": ["The learned potential PET-MAD, first guess at the structure, which DFT may not use (9 atoms): 15 s on 4 vCPUs (Intel Xeon).", "r²SCAN single point, 12 runs (9 atoms): from 13 s (225 k-points, light settings) to 40 s (225 k-points, spin-polarised, light settings) on 4 vCPUs (AMD EPYC), summing to 4.7 min.", "r²SCAN single point, 7 runs (spin-polarised, light settings): from 18 s (18 atoms, 5×5×5 k-mesh) to 43 s (18 atoms, 162 k-points) on 16 vCPUs (AMD EPYC), summing to 3.0 min.", "r²SCAN relaxation (9 atoms, 250 k-points, 7 steps): 54 s on 4 vCPUs (AMD EPYC).", "r²SCAN relaxation (9 atoms, 588 k-points, 6 steps): 22 s on 16 vCPUs (AMD EPYC).", "r²SCAN single point with band energies (9 atoms, 270 k-points, bands at 120 k-points): 13 s on 16 vCPUs (AMD EPYC).", "Together these used 81 vCPU-minutes."]}}